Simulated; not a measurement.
{"fragment": "CO2", "formula": "CO2", "covered_by": "CO*, 10 in the cell, or 8.6 a nm²", "face": "NiSi(111)", "about": "Part of a network of reactions for the thermal atomic layer deposition of NiSi on itself. The slab was cut from the crystal at rev-vdW-DF2's lattice (a = 5.156, b = 3.364, c = 5.600 Å), and is 8.2 Å thick, with its lowest 57% of atoms held and Ni and Si outermost. In rev-vdW-DF2 it had the lowest surface energy, by only 1 to 3%, of 39 endings of 9 low-index faces that aren't polar, each in its smallest cell, at chemical potentials midway between those of the film's equilibria with its two neighbouring solids. In rev-vdW-DF2's tests of this slab with Cl, CO and an adatom, a finer k-mesh than the energies' moved an energy of adsorption by up to 0.01 eV (0.8%), a wider cell (where the site was the same) by 0.009 eV (0.7%), and more held layers by 0.03 eV (2.3%), where the percentages are of those energies' mean size.", "method": "Plane-wave PAW DFT in our DFT code. rev-vdW-DF2 made the structures and vibrations, from starts that learned potentials proposed, and r²SCAN+rVV10, optB88-vdW and RPBE are single points on those structures. optB88-vdW is close kin to rev-vdW-DF2, so their agreement shows little. RPBE has no dispersion, so it binds large fragments too weakly, to the slab and to each other. A star marks what is adsorbed. Energies are electronic, with no zero-point energy unless they say so. PET-MAD ran with D3 dispersion. The slab is Ni42Si48, with its lowest 51 atoms held, in a cell of 1.16 nm² by 25 Å, with a dipole correction. Its k-mesh is 2×2 shifted for structures and 3×3 shifted for energies, which are extrapolated from a Gaussian smearing of 0.2 eV. Each energy had a search for lower electronic states. rev-vdW-DF2's also tested for a magnet, and the other methods have spin only where it found one. In a bond or a structure the slab's atoms are marked (s) and the layer's (l), and z is from the slab's highest atom under the layer alone. Atoms count as bonded within 1.22 times the sum of their covalent radii plus 0.1 Å, and hollows of different stacking aren't told apart. Wavenumbers are with the slab held still, so by the reduced mass the stretch of a bond to one of its atoms is too low, by up to about half where that atom is much the lighter. The layer is held still too, so the stretch of a heavy atom's bond to one of its light atoms can be several times too low. The layer's copies are spectators, and whatever the equation names is added to them. Every structure has that same count, which stay whole on the slab but are arranged anew, and its energy is taken against the layer alone, as its own search arranged it, which needn't be the lowest way. What is added can squeeze the spectators into the rest of a small cell, which can cost more than on a wide face at this coverage. Only a metal atom that is added, bare or in a complex, may bond to spectators, and not if one of its ligands is their like. Any other bond to one counts as another species, and so as another step. Whether such a layer would form, or last at a process's temperature, isn't tested here.", "the_layer_alone_in_rev-vdW-DF2": {"copies_by_their_bonds": {"C to 1 Ni": 6, "C to 2 Si": 2, "C to 1 Ni and 3 Si; O to 1 Si": 2}, "it_rebuilds_the_face": "It moves atoms of the slab by up to about 0.8 Å."}, "known_errors": ["Against 9 binding energies of H, O and small molecules on Ru, Rh and Ir, derived from measurements, the mean absolute error was 0.33 eV (29% of the mean size) in rev-vdW-DF2, 0.49 (43%) in r²SCAN+rVV10, 0.33 (29%) in optB88-vdW and 0.29 (25%) in RPBE. In rev-vdW-DF2, all of them were too strong. RPBE's error is mostly that of NH₃ and two alkanes, which it binds too weakly or not at all. In rev-vdW-DF2, 7 differences between them of over 0.2 eV (0.61 on average) were 25% off, and 100% had the right sign. So rev-vdW-DF2 missed our pass mark (0.2 eV and 25%, with differences under 50% off and 85% right in sign). Trends between faces are barely tested. No measured case had a halogen, a precursor or a large ligand, or was on Mo or a compound.", "That check is of clean faces. Among spectators only two values were checked, water's binding among O on Ru and CO's barrier to burning among O on Rh (with 0.44 of a layer, against the measured 0.5), and the mean absolute error was 0.18 eV (20% of the mean size) in rev-vdW-DF2, 0.33 (37%) in r²SCAN+rVV10, 0.18 (21%) in optB88-vdW and 0.27 (30%) in RPBE. These are too few for a pass.", "A lower arrangement may exist. A fragment that is no step's reactant has seldom had such a start.", "Of 161 random states and tops on covered faces, a search twice as long from another seed found one lower by over 0.1 eV for 29 (18%), by 1.12 eV at most, and only a higher one for 25. It found one for 1 of the 2 that had none.", "In 14 random cases with no spin in the narrower cells, VASP's r²SCAN+rVV10 gave the saddles' heights over their two ends within 0.008 eV of this program's on average (1.0% of their mean size), and 0.04 eV at worst."], "search": "The learned potential PET-MAD relaxed 118 starts, and then 64 changes to the lowest. Some were set aside, as it broke up (3 starts); it bonded to a spectator (2 starts); two spectators came within bonding distance (1 start); a spectator rose out of contact with the slab (1 start). Another learned potential relaxed the lowest again. DFT relaxed 5 of the proposed structures.", "reaction": "CO2(g) → CO2*", "its_energy_eV": {"covered": {"rev-vdW-DF2": -0.37, "r²SCAN+rVV10": -0.5, "optB88-vdW": -0.41, "RPBE": 0.54, "range": "1.04 eV, 229% of their mean size (0.13 eV without RPBE)", "signs": "differ, but only by RPBE's"}, "clean": {"rev-vdW-DF2": -0.89, "r²SCAN+rVV10": -1.07, "optB88-vdW": -0.94, "RPBE": -0.3}}, "rise_from_the_clean_face_eV": {"rev-vdW-DF2": 0.51, "r²SCAN+rVV10": 0.57, "optB88-vdW": 0.53, "RPBE": 0.84, "range": "0.33 eV, 54% of their mean size (0.06 eV without RPBE)", "signs": "agree"}, "in_rev-vdW-DF2": {"bonded": "O to 1 Si; C to 1 Si", "bonded_on_the_clean_face": "O to 1 Si; C to 1 Si", "bonds_to_the_slab_Å": {"O1–Si(s)": [1.7], "C2–Si(s)": [2.0]}, "own_bonds_Å": {"O1–C2": 1.38, "C2–O3": 1.2}, "bader_charge_e": -1.43, "bader_charges_e": {"O1": -1.3, "C2": 0.95, "O3": -1.08}, "work_function_eV": {"the_layer_alone": 5.61, "with_it": 5.99}, "to_the_nearest_spectators_Å": ["O1–C(l) 2.87", "O3–C(l) 2.88", "O3–C(l) 3.01"], "structure_Å": "O1 0.00 0.00 1.36; C2 -1.30 -0.46 1.39; O3 -1.85 -0.71 2.43; Si(s) 0.77 -0.11 -0.15; Si(s) -2.15 -0.63 -0.41; C(l) 1.66 -2.33 1.56; C(l) -3.95 1.07 1.56; C(l) -4.35 -1.91 1.26"}, "run_times": ["a search for a fragment's layers with the learned potential PET-MAD (132 atoms): 4,384 s on 16 vCPUs (AMD EPYC).", "anneals by molecular dynamics, and relaxations with a learned potential, and not DFT (110 atoms): 133 s on one shared H100.", "relaxations with a learned potential, and not DFT, 2 runs (110 to 113 atoms): 1 to 2 s each on one shared H100.", "rev-vdW-DF2 relaxation of a slab in our DFT code, 10 runs (110 to 113 atoms): 96 to 535 s each on 16 vCPUs (AMD EPYC, Intel Xeon).", "rev-vdW-DF2 single point on a slab in our DFT code, with a search for lower electronic states, 3 runs (110 to 113 atoms): 34 to 938 s each on 16 vCPUs (AMD EPYC, Intel Xeon).", "a search for a fragment's poses with the learned potential PET-MAD (93 atoms): 633 s on 16 vCPUs (AMD EPYC).", "a search for a fragment's poses among spectators with the learned potential PET-MAD (113 atoms): 664 s on 16 vCPUs (Intel Xeon).", "r²SCAN+rVV10 single point on a slab in our DFT code, with a search for lower electronic states, 2 runs (110 to 113 atoms): 182 to 302 s each on 16 vCPUs (AMD EPYC, Intel Xeon).", "optB88-vdW single point on a slab in our DFT code, with a search for lower electronic states, 2 runs (110 to 113 atoms): 83 to 115 s each on 16 vCPUs (AMD EPYC, Intel Xeon).", "RPBE single point on a slab in our DFT code, with a search for lower electronic states, 2 runs (110 to 113 atoms): 40 to 45 s each on 16 vCPUs (AMD EPYC).", "rev-vdW-DF2 force constants of an adsorbate by finite differences in our DFT code (113 atoms): 688 s on 16 vCPUs (Intel Xeon)."]}